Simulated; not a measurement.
{"material": "amorphous Hf₀.₉Al₀.₁O₁.₉₅ on Si", "family": "amorphous insulators on silicon, germanium and other cubic channels", "design": {"channel": "Si", "host": "Hf", "guest": "Al", "share": 0.1, "nitrogen": 0}, "what": "one periodic stack of amorphous Hf₀.₉Al₀.₁O₁.₉₅ and Si(001), with two interfaces", "formula": "Al4Hf34O90Si88", "method": "A stack is periodic, with two abrupt interfaces on Si(001), and has no native oxide, interlayer, hydrogen or fixed charge. The insulator has just enough extra anions to take the electrons of the faces' cut bonds. The insulator was melted and quenched between the faces by the learned potential PET-MAD, with every mass set to 25 u, under restraints that keep the channel whole, its back bonds free of anions, the anions apart and the film unpolarised. Then r²SCAN relaxed it for up to about eight steps at one k-point, with the channel's inner planes held, and lined up the two sides by the potentials at their atoms. The insulator's edges are medians over 6 cells of the glass alone, which PET-MAD quenched and r²SCAN relaxed. They are from PBE0 with 1/ε∞ of exact exchange, in one snapshot of PET-MAD's zero-point and 300 K vibrations. The channel's edges are HSE06's at r²SCAN's lattice, with the valence edge raised as spin–orbit coupling raises r²SCAN's. The code is our DFT code, but for the channel's lattice and spin–orbit shift and the glass's ε∞, which are VASP's.", "check_against_measurements": {"summary": "This method failed its check, against internal photoemission from one group on 12 channels and photoemission from seven groups on silicon. Between channels, a change in the insulator's conduction edge over the channel's valence edge was 0.68 eV off (root mean square), where 0.5 was allowed and predicting no change gives 0.70. A change of insulator was 0.69 eV off for electrons, against 0.64, and 0.87 for holes, against 0.92. Without silica, both were about twice as far off as predicting no change. Against internal photoemission, the conduction edges of insulators other than silica lay 0.5 eV too low on silicon, on average, and 0.5 eV too high on germanium. Barriers for holes were 0.7 eV too high on average, and Al₂O₃'s and HfO₂'s on silicon 0.9 to 2.3 eV too high. Nine of the alloy channels weren't compared, SiGe among them. The channel's gap, which the barrier for electrons subtracts, is unchecked, as are the density, the permittivity and the bonds.", "properties": {}}, "caveats": ["The potential feels no long-range field, and it sets where the ions near the interface end up, and so the interface's dipole. Melting eight pairs again in r²SCAN moved their mean barriers by up to 0.7 eV, and the standard errors leave that out.", "A stack has a gap if r²SCAN gives it over 0.3 eV at its one k-point. The others are averaged in, and the mean is unsound if they are the majority.", "By our own rule, a cell is partly crystallised if its cations' strongest Bragg peak is over half a perfect crystal's. Glassy ones have 0.15 to 0.4 of it, and some lie between.", "The hybrid's gaps of these glasses can miss those of real films by about 2 eV either way. Silica's is 9.9 eV against a measured 8.9 (Afanas'ev and Stesmans, 2000)."], "against_photoemission": "This very pair wasn't compared. In the check's HfO₂ on Si, the insulator's conduction edge over the channel's valence edge is 0.65 eV below the median of 3 series of measurements (whose values span 0.1 eV), and the barrier for holes is 1.12 eV above the median of 6 series of measurements (whose values span 0.6 eV). In the check's Hf₀.₉Si₀.₁O₂ on Si, the insulator's conduction edge over the channel's valence edge is 0.25 eV below one group's measured value, and the barrier for holes is 0.63 eV above one group's measured value. This design may miss by another amount.", "this_stack": {"electron_barrier_ev": 1.061, "hole_barrier_ev": 3.889, "r2scan_gap_at_one_k_point_ev": 1.262}, "mean_of_all_stacks": {"electron_barrier_ev": 1.176, "hole_barrier_ev": 3.774, "percent_with_a_gap": 100.0}, "partly_crystallised": false, "strongest_bragg_peak_of_the_cations": 0.229, "mean_atom_of_the_channel_faces": {"bonds_to_insulator_anions": 2.062, "bonds_to_insulator_cations": 0.0, "bonds_along_the_face": 0.0, "share_with_under_four_bonds": 0.0}, "largest_force_left_ev_angstrom": 0.08, "quench_ps": 13.8, "structure_from_learned_potential": {"lattice_angstrom": [[10.88, 0.0, 0.0], [0.0, 10.88, 0.0], [0.0, 0.0, 30.0]], "sites_fractional": [["Si", 0.0195, 0.0165, 0.4587], ["Si", 0.2297, 0.2206, 0.4581], ["Si", 0.0204, 0.5177, 0.4432], ["Si", 0.2294, 0.7222, 0.4528], ["Si", 0.5232, 0.0141, 0.4591], ["Si", 0.7243, 0.2322, 0.4606], ["Si", 0.5276, 0.5225, 0.4529], ["Si", 0.7468, 0.7177, 0.4536], ["Si", 0.1317, 0.364, 0.4083], ["Si", 0.3769, 0.1181, 0.4124], ["Si", 0.1259, 0.8763, 0.411], ["Si", 0.3797, 0.6247, 0.4086], ["Si", 0.6267, 0.3715, 0.4099], ["Si", 0.8756, 0.1274, 0.4143], ["Si", 0.6334, 0.8732, 0.4133], ["Si", 0.8775, 0.625, 0.4013], ["Si", 0.9968, 0.2475, 0.3642], ["Si", 0.2517, 0.9987, 0.3645], ["Si", 0.0034, 0.7572, 0.3617], ["Si", 0.2534, 0.4972, 0.3635], ["Si", 0.4971, 0.2486, 0.3648], ["Si", 0.7534, 0.0009, 0.3659], ["Si", 0.5037, 0.7543, 0.3646], ["Si", 0.7477, 0.4949, 0.3617], ["Si", 0.125, 0.125, 0.3173], ["Si", 0.375, 0.375, 0.3173], ["Si", 0.125, 0.625, 0.3173], ["Si", 0.375, 0.875, 0.3173], ["Si", 0.625, 0.125, 0.3173], ["Si", 0.875, 0.375, 0.3173], ["Si", 0.625, 0.625, 0.3173], ["Si", 0.875, 0.875, 0.3173], ["Si", 0.0, 0.0, 0.272], ["Si", 0.25, 0.25, 0.272], ["Si", 0.0, 0.5, 0.272], ["Si", 0.25, 0.75, 0.272], ["Si", 0.5, 0.0, 0.272], ["Si", 0.75, 0.25, 0.272], ["Si", 0.5, 0.5, 0.272], ["Si", 0.75, 0.75, 0.272], ["Si", 0.125, 0.375, 0.2267], ["Si", 0.375, 0.125, 0.2267], ["Si", 0.125, 0.875, 0.2267], ["Si", 0.375, 0.625, 0.2267], ["Si", 0.625, 0.375, 0.2267], ["Si", 0.875, 0.125, 0.2267], ["Si", 0.625, 0.875, 0.2267], ["Si", 0.875, 0.625, 0.2267], ["Si", 0.0, 0.25, 0.1813], ["Si", 0.25, 0.0, 0.1813], ["Si", 0.0, 0.75, 0.1813], ["Si", 0.25, 0.5, 0.1813], ["Si", 0.5, 0.25, 0.1813], ["Si", 0.75, 0.0, 0.1813], ["Si", 0.5, 0.75, 0.1813], ["Si", 0.75, 0.5, 0.1813], ["Si", 0.125, 0.125, 0.136], ["Si", 0.375, 0.375, 0.136], ["Si", 0.125, 0.625, 0.136], ["Si", 0.375, 0.875, 0.136], ["Si", 0.625, 0.125, 0.136], ["Si", 0.875, 0.375, 0.136], ["Si", 0.625, 0.625, 0.136], ["Si", 0.875, 0.875, 0.136], ["Si", 0.992, 0.0042, 0.0904], ["Si", 0.2499, 0.2494, 0.0894], ["Si", 0.9956, 0.4992, 0.0897], ["Si", 0.2506, 0.7492, 0.0916], ["Si", 0.4991, 0.001, 0.0893], ["Si", 0.7382, 0.259, 0.0906], ["Si", 0.4943, 0.5011, 0.0889], ["Si", 0.7527, 0.7498, 0.0878], ["Si", 0.1217, 0.374, 0.0454], ["Si", 0.3687, 0.1203, 0.0423], ["Si", 0.1125, 0.8649, 0.0489], ["Si", 0.3761, 0.6336, 0.0433], ["Si", 0.6051, 0.3673, 0.0409], ["Si", 0.8603, 0.1337, 0.0473], ["Si", 0.6299, 0.8825, 0.043], ["Si", 0.8651, 0.6105, 0.0403], ["Si", 0.9922, 0.2446, 0.002], ["Si", 0.2573, 0.9633, 0.0052], ["Si", 0.0197, 0.716, 0.0011], ["Si", 0.2315, 0.5186, 0.0026], ["Si", 0.503, 0.2196, 0.9904], ["Si", 0.7306, 0.03, 0.9959], ["Si", 0.5166, 0.7524, 0.997], ["Si", 0.7002, 0.515, 0.9953], ["O", 0.0165, 0.0296, 0.6875], ["O", 0.4136, 0.7451, 0.6875], ["O", 0.2035, 0.9618, 0.9519], ["Hf", 0.4226, 0.368, 0.8244], ["O", 0.4756, 0.0122, 0.6041], ["O", 0.4031, 0.7986, 0.5851], ["O", 0.3368, 0.4657, 0.8731], ["O", 0.9578, 0.9527, 0.5022], ["O", 0.894, 0.5578, 0.6612], ["O", 0.7712, 0.336, 0.7695], ["O", 0.4216, 0.3204, 0.7571], ["O", 0.801, 0.049, 0.5712], ["Hf", 0.7355, 0.7707, 0.7913], ["O", 0.275, 0.7548, 0.5032], ["O", 0.3389, 0.2372, 0.8635], ["O", 0.8228, 0.7335, 0.5017], ["O", 0.3312, 0.4809, 0.681], ["O", 0.7004, 0.4654, 0.9441], ["Hf", 0.015, 0.7031, 0.628], ["O", 0.5062, 0.9861, 0.8933], ["O", 0.3065, 0.5249, 0.5775], ["Hf", 0.8956, 0.0662, 0.6266], ["O", 0.7631, 0.0793, 0.6717], ["O", 0.5482, 0.2167, 0.6742], ["O", 0.3992, 0.0215, 0.7807], ["O", 0.5316, 0.2907, 0.5769], ["O", 0.0681, 0.9184, 0.7945], ["Hf", 0.8507, 0.8853, 0.5502], ["Hf", 0.7205, 0.2678, 0.6968], ["Hf", 0.2531, 0.3666, 0.7301], ["O", 0.9075, 0.2951, 0.6991], ["O", 0.5236, 0.6021, 0.7568], ["O", 0.2996, 0.4518, 0.9629], ["O", 0.689, 0.8067, 0.6593], ["Hf", 0.7152, 0.358, 0.5694], ["Hf", 0.7328, 0.4992, 0.8808], ["O", 0.1254, 0.6181, 0.9849], ["Hf", 0.2482, 0.6965, 0.5643], ["O", 0.635, 0.622, 0.4655], ["O", 0.0206, 0.2003, 0.6226], ["Al", 0.3125, 0.3501, 0.918], ["O", 0.2958, 0.7674, 0.7901], ["O", 0.056, 0.1206, 0.9807], ["Hf", 0.3447, 0.889, 0.6451], ["O", 0.7108, 0.539, 0.56], ["Hf", 0.9637, 0.3091, 0.8951], ["O", 0.476, 0.4715, 0.5004], ["O", 0.6168, 0.637, 0.9948], ["Hf", 0.4713, 0.1447, 0.7355], ["O", 0.0382, 0.8853, 0.8818], ["Hf", 0.057, 0.8937, 0.7284], ["O", 0.2859, 0.7427, 0.8926], ["O", 0.593, 0.848, 0.7546], ["Hf", 0.4146, 0.0775, 0.8463], ["Hf", 0.7245, 0.1934, 0.8164], ["O", 0.0588, 0.6722, 0.5575], ["Hf", 0.3633, 0.8784, 0.9216], ["O", 0.2776, 0.9676, 0.8648], ["Hf", 0.6637, 0.8647, 0.8934], ["O", 0.9105, 0.4212, 0.576], ["O", 0.7864, 0.314, 0.8655], ["Hf", 0.0088, 0.9846, 0.9404], ["O", 0.1425, 0.3506, 0.6691], ["O", 0.854, 0.8228, 0.8413], ["O", 0.1251, 0.6152, 0.4608], ["Al", 0.5066, 0.9096, 0.5595], ["O", 0.2546, 0.4411, 0.7931], ["O", 0.323, 0.2077, 0.6939], ["Hf", 0.1574, 0.4809, 0.8489], ["Hf", 0.6712, 0.6956, 0.6063], ["O", 0.6181, 0.1221, 0.9788], ["Hf", 0.9332, 0.9973, 0.8358], ["O", 0.9802, 0.7836, 0.953], ["O", 0.9591, 0.899, 0.6076], ["O", 0.2623, 0.0569, 0.6348], ["O", 0.5891, 0.4434, 0.8329], ["O", 0.941, 0.4805, 0.4868], ["Hf", 0.8975, 0.5768, 0.5393], ["O", 0.0838, 0.6533, 0.8478], ["O", 0.1926, 0.782, 0.6231], ["Hf", 0.1926, 0.8126, 0.8407], ["O", 0.1255, 0.1184, 0.4732], ["Hf", 0.6712, 0.5018, 0.7715], ["O", 0.0255, 0.3615, 0.8284], ["O", 0.374, 0.8713, 0.9908], ["O", 0.6562, 0.1308, 0.7464], ["O", 0.8101, 0.9771, 0.9517], ["O", 0.2889, 0.2799, 0.5034], ["Hf", 0.9358, 0.7067, 0.8901], ["Al", 0.9263, 0.5984, 0.7171], ["O", 0.0126, 0.7336, 0.6993], ["O", 0.6531, 0.8361, 0.5625], ["O", 0.6231, 0.1232, 0.4698], ["O", 0.2354, 0.9024, 0.7102], ["O", 0.7497, 0.2909, 0.5097], ["Hf", 0.962, 0.3905, 0.6404], ["O", 0.5319, 0.7945, 0.9411], ["Hf", 0.6879, 0.9353, 0.7051], ["O", 0.5546, 0.5783, 0.631], ["Hf", 0.145, 0.1582, 0.6724], ["O", 0.1037, 0.536, 0.6267], ["O", 0.9286, 0.313, 0.9596], ["O", 0.5381, 0.202, 0.8194], ["Hf", 0.4255, 0.1769, 0.6281], ["O", 0.9039, 0.1469, 0.7962], ["O", 0.4307, 0.2569, 0.9452], ["O", 0.1272, 0.2317, 0.7428], ["Hf", 0.4905, 0.5689, 0.6912], ["O", 0.977, 0.1132, 0.8896], ["O", 0.4769, 0.9616, 0.5065], ["Hf", 0.3876, 0.3762, 0.5455], ["O", 0.7568, 0.698, 0.906], ["O", 0.3063, 0.308, 0.6053], ["Al", 0.2405, 0.4459, 0.6305], ["O", 0.7733, 0.3058, 0.6307], ["O", 0.4724, 0.9832, 0.6958], ["Hf", 0.4036, 0.8452, 0.7462], ["O", 0.8522, 0.7085, 0.5908], ["O", 0.7591, 0.5986, 0.8228], ["O", 0.6328, 0.436, 0.7071], ["O", 0.9201, 0.5137, 0.8924], ["O", 0.0147, 0.4862, 0.7447], ["O", 0.6057, 0.8002, 0.8396], ["O", 0.8326, 0.8906, 0.7469], ["Hf", 0.9698, 0.3142, 0.7649], ["O", 0.7461, 0.0314, 0.8498], ["O", 0.786, 0.6351, 0.7432], ["O", 0.1438, 0.359, 0.9023]]}, "structure_after_r2scan": {"lattice_angstrom": [[10.88, 0.0, 0.0], [0.0, 10.88, 0.0], [0.0, 0.0, 30.0]], "sites_fractional": [["Si", 0.0248, 0.022, 0.4572], ["Si", 0.2352, 0.2239, 0.4571], ["Si", 0.0239, 0.5197, 0.4422], ["Si", 0.2317, 0.7243, 0.452], ["Si", 0.5284, 0.0176, 0.4575], ["Si", 0.7281, 0.2352, 0.459], ["Si", 0.5322, 0.5272, 0.4523], ["Si", 0.7516, 0.721, 0.453], ["Si", 0.1354, 0.366, 0.4083], ["Si", 0.3801, 0.1197, 0.4119], ["Si", 0.128, 0.8782, 0.4109], ["Si", 0.3821, 0.6271, 0.4086], ["Si", 0.6285, 0.3742, 0.4098], ["Si", 0.8785, 0.1306, 0.4138], ["Si", 0.6378, 0.8758, 0.4129], ["Si", 0.8801, 0.6259, 0.401], ["Si", 0.9998, 0.2501, 0.3638], ["Si", 0.2533, 0.0002, 0.364], ["Si", 0.0051, 0.7586, 0.3614], ["Si", 0.2554, 0.4995, 0.3632], ["Si", 0.4989, 0.2503, 0.3643], ["Si", 0.7558, 0.0033, 0.3652], ["Si", 0.5062, 0.7559, 0.3643], ["Si", 0.7492, 0.4966, 0.3614], ["Si", 0.125, 0.125, 0.3173], ["Si", 0.375, 0.375, 0.3173], ["Si", 0.125, 0.625, 0.3173], ["Si", 0.375, 0.875, 0.3173], ["Si", 0.625, 0.125, 0.3173], ["Si", 0.875, 0.375, 0.3173], ["Si", 0.625, 0.625, 0.3173], ["Si", 0.875, 0.875, 0.3173], ["Si", 0.0, 0.0, 0.272], ["Si", 0.25, 0.25, 0.272], ["Si", 0.0, 0.5, 0.272], ["Si", 0.25, 0.75, 0.272], ["Si", 0.5, 0.0, 0.272], ["Si", 0.75, 0.25, 0.272], ["Si", 0.5, 0.5, 0.272], ["Si", 0.75, 0.75, 0.272], ["Si", 0.125, 0.375, 0.2267], ["Si", 0.375, 0.125, 0.2267], ["Si", 0.125, 0.875, 0.2267], ["Si", 0.375, 0.625, 0.2267], ["Si", 0.625, 0.375, 0.2267], ["Si", 0.875, 0.125, 0.2267], ["Si", 0.625, 0.875, 0.2267], ["Si", 0.875, 0.625, 0.2267], ["Si", 0.0, 0.25, 0.1813], ["Si", 0.25, 0.0, 0.1813], ["Si", 0.0, 0.75, 0.1813], ["Si", 0.25, 0.5, 0.1813], ["Si", 0.5, 0.25, 0.1813], ["Si", 0.75, 0.0, 0.1813], ["Si", 0.5, 0.75, 0.1813], ["Si", 0.75, 0.5, 0.1813], ["Si", 0.125, 0.125, 0.136], ["Si", 0.375, 0.375, 0.136], ["Si", 0.125, 0.625, 0.136], ["Si", 0.375, 0.875, 0.136], ["Si", 0.625, 0.125, 0.136], ["Si", 0.875, 0.375, 0.136], ["Si", 0.625, 0.625, 0.136], ["Si", 0.875, 0.875, 0.136], ["Si", 0.9925, 0.0046, 0.0903], ["Si", 0.2503, 0.2496, 0.0895], ["Si", 0.9961, 0.4991, 0.0894], ["Si", 0.2507, 0.7494, 0.092], ["Si", 0.5002, 0.0011, 0.0896], ["Si", 0.7395, 0.2574, 0.0903], ["Si", 0.4956, 0.5003, 0.0891], ["Si", 0.7536, 0.7501, 0.0881], ["Si", 0.1252, 0.3761, 0.0451], ["Si", 0.3712, 0.1216, 0.0425], ["Si", 0.1142, 0.8674, 0.0485], ["Si", 0.3775, 0.6348, 0.0444], ["Si", 0.6089, 0.3688, 0.0405], ["Si", 0.8634, 0.1339, 0.0463], ["Si", 0.6325, 0.884, 0.0436], ["Si", 0.8676, 0.6143, 0.0397], ["Si", 0.997, 0.2467, 0.0023], ["Si", 0.2629, 0.9629, 0.0059], ["Si", 0.0241, 0.7185, 0.001], ["Si", 0.2354, 0.5218, 0.003], ["Si", 0.5069, 0.2213, 0.9917], ["Si", 0.7322, 0.0301, 0.9956], ["Si", 0.517, 0.7536, 0.999], ["Si", 0.7036, 0.5186, 0.9957], ["O", 0.0327, 0.0378, 0.6864], ["O", 0.4284, 0.7522, 0.6866], ["O", 0.2132, 0.9672, 0.9517], ["Hf", 0.4378, 0.37, 0.8253], ["O", 0.4882, 0.0185, 0.6024], ["O", 0.4142, 0.8042, 0.5842], ["O", 0.3513, 0.467, 0.8737], ["O", 0.9656, 0.9589, 0.5017], ["O", 0.9087, 0.5642, 0.6611], ["O", 0.7894, 0.3463, 0.7693], ["O", 0.4361, 0.3216, 0.7581], ["O", 0.8122, 0.0565, 0.5712], ["Hf", 0.7497, 0.7796, 0.7926], ["O", 0.2806, 0.7565, 0.5025], ["O", 0.3507, 0.2382, 0.8623], ["O", 0.8299, 0.7383, 0.5009], ["O", 0.3474, 0.488, 0.6807], ["O", 0.7102, 0.4718, 0.9438], ["Hf", 0.027, 0.7101, 0.6273], ["O", 0.5168, 0.9921, 0.8948], ["O", 0.3191, 0.5304, 0.577], ["Hf", 0.9085, 0.0751, 0.6258], ["O", 0.7785, 0.0832, 0.6721], ["O", 0.564, 0.2227, 0.6725], ["O", 0.4176, 0.0279, 0.7799], ["O", 0.5432, 0.2964, 0.576], ["O", 0.0873, 0.9255, 0.7931], ["Hf", 0.861, 0.8929, 0.5496], ["Hf", 0.7349, 0.2754, 0.6959], ["Hf", 0.2697, 0.3733, 0.7297], ["O", 0.9216, 0.3044, 0.6982], ["O", 0.5418, 0.6148, 0.7556], ["O", 0.3062, 0.4596, 0.9627], ["O", 0.7032, 0.8081, 0.6584], ["Hf", 0.728, 0.3624, 0.5678], ["Hf", 0.7461, 0.5036, 0.8809], ["O", 0.1289, 0.6203, 0.9843], ["Hf", 0.2593, 0.7015, 0.5637], ["O", 0.6393, 0.6267, 0.4659], ["O", 0.0348, 0.2082, 0.6215], ["Al", 0.3223, 0.3552, 0.9192], ["O", 0.3134, 0.7739, 0.7898], ["O", 0.0623, 0.1225, 0.9812], ["Hf", 0.3565, 0.8949, 0.6441], ["O", 0.7228, 0.5439, 0.5593], ["Hf", 0.977, 0.3119, 0.8949], ["O", 0.4825, 0.4769, 0.5005], ["O", 0.6139, 0.6362, 0.9938], ["Hf", 0.486, 0.1493, 0.7334], ["O", 0.0537, 0.8908, 0.8817], ["Hf", 0.0719, 0.9019, 0.7273], ["O", 0.3024, 0.7485, 0.8911], ["O", 0.6081, 0.8578, 0.7546], ["Hf", 0.4307, 0.0813, 0.8461], ["Hf", 0.7418, 0.1998, 0.8154], ["O", 0.0694, 0.6786, 0.5574], ["Hf", 0.3722, 0.8852, 0.9215], ["O", 0.2908, 0.9732, 0.8638], ["Hf", 0.6716, 0.8684, 0.9004], ["O", 0.9226, 0.4288, 0.5755], ["O", 0.8012, 0.32, 0.8649], ["Hf", 0.0212, 0.9871, 0.9407], ["O", 0.1572, 0.3595, 0.6683], ["O", 0.8823, 0.8244, 0.8369], ["O", 0.1264, 0.6185, 0.4613], ["Al", 0.5157, 0.9152, 0.5579], ["O", 0.2711, 0.4461, 0.793], ["O", 0.3391, 0.2154, 0.6929], ["Hf", 0.173, 0.4845, 0.8485], ["Hf", 0.6827, 0.7005, 0.6038], ["O", 0.6213, 0.1241, 0.9788], ["Hf", 0.9508, 0.0041, 0.8348], ["O", 0.9885, 0.7887, 0.9525], ["O", 0.97, 0.907, 0.6071], ["O", 0.277, 0.0634, 0.6345], ["O", 0.603, 0.4499, 0.8321], ["O", 0.9446, 0.4831, 0.4862], ["Hf", 0.9096, 0.5837, 0.5378], ["O", 0.1022, 0.6573, 0.8482], ["O", 0.2039, 0.7898, 0.6224], ["Hf", 0.2072, 0.8184, 0.8399], ["O", 0.1302, 0.1233, 0.4728], ["Hf", 0.6858, 0.5101, 0.7714], ["O", 0.0397, 0.3691, 0.8277], ["O", 0.3782, 0.8689, 0.9909], ["O", 0.6698, 0.1447, 0.7463], ["O", 0.8042, 0.9739, 0.9492], ["O", 0.2957, 0.2838, 0.5027], ["Hf", 0.9497, 0.7125, 0.8887], ["Al", 0.9431, 0.606, 0.7168], ["O", 0.0281, 0.7414, 0.6987], ["O", 0.6626, 0.8429, 0.5615], ["O", 0.6269, 0.1272, 0.47], ["O", 0.2509, 0.9085, 0.7099], ["O", 0.7572, 0.2952, 0.5083], ["Hf", 0.9765, 0.3978, 0.6392], ["O", 0.5374, 0.797, 0.9423], ["Hf", 0.7039, 0.9371, 0.7038], ["O", 0.5685, 0.583, 0.6304], ["Hf", 0.1599, 0.1674, 0.671], ["O", 0.1186, 0.5439, 0.626], ["O", 0.9384, 0.3157, 0.9586], ["O", 0.5574, 0.208, 0.8231], ["Hf", 0.4409, 0.1837, 0.6265], ["O", 0.9241, 0.1548, 0.7948], ["O", 0.4357, 0.2597, 0.9461], ["O", 0.143, 0.2401, 0.7413], ["Hf", 0.5063, 0.5771, 0.6904], ["O", 0.9911, 0.1175, 0.8901], ["O", 0.4814, 0.964, 0.505], ["Hf", 0.3957, 0.379, 0.5445], ["O", 0.7721, 0.7063, 0.9059], ["O", 0.3176, 0.3133, 0.6055], ["Al", 0.2556, 0.4537, 0.6301], ["O", 0.7876, 0.3088, 0.6295], ["O", 0.4885, 0.9888, 0.6944], ["Hf", 0.4197, 0.8514, 0.7458], ["O", 0.8636, 0.7149, 0.5905], ["O", 0.7678, 0.6082, 0.8235], ["O", 0.6466, 0.4423, 0.7068], ["O", 0.9321, 0.5197, 0.8915], ["O", 0.0334, 0.494, 0.7438], ["O", 0.6285, 0.8166, 0.842], ["O", 0.8478, 0.8968, 0.7453], ["Hf", 0.9855, 0.3226, 0.7643], ["O", 0.7682, 0.0383, 0.8465], ["O", 0.8045, 0.6403, 0.7442], ["O", 0.1568, 0.3606, 0.9016]]}, "definitions": "The barrier for holes is the channel's valence edge less the insulator's, and that for electrons is the insulator's conduction edge less the channel's. By our own rule, the glass's valence edge passes over one filled level for every 20 anions, which in oxides usually puts it 0.2 to 0.7 eV under the highest, and with nitrogen can put it further. Its conduction edge passes over up to as many empty levels that are spread over fewer than ten atoms.", "run_times": ["r²SCAN and HSE06 on the channel's crystal in our DFT code (8 atoms): 26 s on 16 vCPUs (Intel Xeon).", "melt, quench and vibrations of the glass with PET-MAD, 6 runs (103 atoms): 2,058 to 2,235 s each on 4 vCPUs (AMD EPYC).", "r²SCAN relaxation of the glass in our DFT code, 6 runs (103 atoms): 117 to 565 s each on 16 vCPUs (AMD EPYC, Intel Xeon).", "levels of the glass in our DFT code, once with HSE06 and twice with dielectric-dependent PBE0, 6 runs (103 atoms): 446 to 1,844 s each on 16 vCPUs (AMD EPYC, Intel Xeon).", "melt and quench of the insulator on the channel with PET-MAD, 10 runs (216 atoms): 785 to 1,199 s each on 16 vCPUs (AMD EPYC, Intel Xeon).", "r²SCAN relaxation of the stack in our DFT code, 10 runs (216 atoms): 155 to 498 s each on 16 vCPUs (AMD EPYC, Intel Xeon)."]}